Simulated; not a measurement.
{"formula": "Sr3Al2As4", "space_group": "C2/c", "property": "lattice thermal conductivity", "of": {"temperature_K": 300}, "method": {"name": "the phonons' Boltzmann equation with three-phonon, four-phonon and isotope scattering, and wave-like tunnelling between branches, on forces from r²SCAN+rVV10", "program": "The DFT code, phono3py 4.13 and FourPhonon 1.3, with our own scripts for the force constants", "known_error": "In our test of r²SCAN near 300 K on 44 crystals that are bonded in three dimensions, it lay typically 13% above single crystals' measured values and 50% above polycrystals', and one in ten was off by a factor of 2."}, "notes": ["The crystal is taken as perfectly ordered, and any mixing of its elements on one kind of site, as in a solid solution, would usually lower the conductivity, and greatly if their masses differ widely.", "The conductivity is a mean over directions, for the perfect lattice as it is at 0 K, whether or not that survives to this temperature.", "The force constants were fitted to the forces in 78 randomly displaced supercells, with Born charges found by perturbation theory with r²SCAN.", "The strongest bonds set the cubic forces' share, which says little of a loosely held atom.", "The carriers' medians are weighted by the heat that each mode carries, and that of the free path needn't be the product of the other two. These medians follow whichever modes still carry the heat, so more scattering can raise them.", "Branches are counted from the lowest at each wavevector.", "The phonons' mesh has 350 wavevectors, and a listed mode's share of the heat is that of all its equivalent wavevectors together. The modes nearest Γ also stand for the longer waves that the mesh misses, so their shares, and those of the lowest frequencies, depend on the mesh.", "Tunnelling between branches is in the conductivity, and is left out of the shares of the heat and of the medians.", "The grains' walls are taken to scatter every phonon. The values by axis within one grain have the bulk crystal's tunnelling.", "An element's sites are numbered in the order in which the structure lists them.", "Wavevectors q are in the reciprocal axes of the conventional cell.", "The remaining notes are on the crystal's structure and ground state.", "The gap in r²SCAN+rVV10 is typically 20 to 30% too narrow, by our tests."], "values": {"conductivity_W_per_m_K": 2.0, "conductivity_by_axis_W_per_m_K": {"a": 2.1, "b": 2.2, "c": 1.7}, "principal_conductivities_W_per_m_K": [1.6, 2.2, 2.2], "isotopically_pure_conductivity_W_per_m_K": 2.0, "conductivity_in_100_nm_grains_W_per_m_K": 1.4, "conductivity_by_axis_within_one_100_nm_grain_W_per_m_K": {"a": 1.4, "b": 1.6, "c": 1.3}, "frequency_below_which_heat_is_carried_in_100_nm_grains_cm-1": {"50%": 50, "90%": 139}, "percent_of_heat_by_the_lowest_three_branches_in_100_nm_grains": 57, "lattice_thermal_diffusivity_mm2_per_s": 1.4, "isochoric_heat_capacity_MJ_per_m3_K": 1.46, "heat_carriers": {"median_free_path_nm": 34, "median_speed_km_per_s": 2.5, "median_lifetime_ps": 12, "percent_of_heat_capacity_that_carries_half_the_heat": 0.59}, "frequency_below_which_heat_is_carried_cm-1": {"50%": 39, "90%": 123}, "percent_of_heat_by_frequency_cm-1": {"0 to 20": 15, "20 to 40": 36, "40 to 60": 19, "60 to 80": 8, "80 to 100": 7, "100 to 120": 5, "120 to 140": 4, "140 to 160": 2, "over 160": 5}, "percent_of_heat_by_branch": {"1": 22, "2": 27, "3": 21, "4": 2, "5": 3, "6": 1, "7 to 54": 26}, "modes_that_carry_the_most_heat": [{"branch": 1, "at": "q = (1/5, 0, 0)", "equivalent_wavevectors": 2, "frequency_cm-1": 12, "speed_km_per_s": 2.8, "lifetime_ps": 140, "percent_of_heat": 3.9}, {"branch": 2, "at": "q = (0, 1/5, 0)", "equivalent_wavevectors": 2, "frequency_cm-1": 18, "speed_km_per_s": 2.8, "lifetime_ps": 78, "percent_of_heat": 3.1}, {"branch": 3, "at": "q = (1/5, 1/5, 0)", "equivalent_wavevectors": 4, "frequency_cm-1": 39, "speed_km_per_s": 4.7, "lifetime_ps": 16, "percent_of_heat": 2.9}, {"branch": 3, "at": "q = (0, 1/5, 0)", "equivalent_wavevectors": 2, "frequency_cm-1": 33, "speed_km_per_s": 5.0, "lifetime_ps": 20, "percent_of_heat": 2.6}, {"branch": 3, "at": "q = (1/5, 0, 0)", "equivalent_wavevectors": 2, "frequency_cm-1": 23, "speed_km_per_s": 4.7, "lifetime_ps": 31, "percent_of_heat": 2.4}, {"branch": 1, "at": "q = (0, 0, 1/7)", "equivalent_wavevectors": 2, "frequency_cm-1": 17, "speed_km_per_s": 2.9, "lifetime_ps": 51, "percent_of_heat": 2.4}, {"branch": 3, "at": "q = (0, 1/5, 1/7)", "equivalent_wavevectors": 4, "frequency_cm-1": 42, "speed_km_per_s": 4.3, "lifetime_ps": 13, "percent_of_heat": 2.2}, {"branch": 2, "at": "q = (1/5, 0, 0)", "equivalent_wavevectors": 2, "frequency_cm-1": 14, "speed_km_per_s": 2.7, "lifetime_ps": 82, "percent_of_heat": 2.2}], "heat_capacity_weighted_anharmonic_linewidth_percent_of_frequency": 1.3, "cubic_forces_at_classical_thermal_displacements_percent_of_harmonic": 19, "four_phonon_percent_of_heat_carrying_phonons_scattering": 10, "tunnelling_percent_of_conductivity": 9}, "structure": {"cell": {"a": 13.5, "b": 10.442, "c": 6.806, "beta": 90.48}, "sites": [["Sr", "4e", 0, 0.0982, 0.25], ["Sr", "8f", 0.1221, 0.3704, 0.5381], ["Al", "8f", 0.205, 0.1234, 0.9189], ["As", "8f", 0.116, 0.3245, 0.0245], ["As", "8f", 0.159, 0.0822, 0.5741]], "relaxed_in": "r²SCAN+rVV10", "starting_structure": "a calculated one from the Materials Project"}, "ground_state": {"method": "r²SCAN+rVV10", "program": "dft", "energy_above_hull_meV_per_atom": 0, "magnetic_order": "none"}, "notes_on_the_results": {"notes": ["The direction of the lowest principal value lies 21° from c.", "The conductivity would be 11% higher without four-phonon scattering, and unchanged in the relaxation-time approximation.", "Our own correction for the longest sound waves, which phono3py's mesh samples poorly, gives 14% of the conductivity.", "Tunnelling isn't calculated again for the mean values without four-phonon scattering, with one isotope of each element and in grains, but is held at 0.17 W/(m K).", "By the fitted force constants, the lowest optical mode at Γ is 58 cm⁻¹, moving the atoms mostly along c, with 90% of its kinetic energy on Sr (86% on Sr2); and the lowest mode of the waves that double the cell, at q = (1/2, 1/2, 0), is 45 cm⁻¹, moving the atoms mostly along c, with 54% of its kinetic energy on As (30% on As2 and 24% on As1) and 37% on Sr (21% on Sr1 and 16% on Sr2).", "A separate calculation of its harmonic spectrum, by frozen waves, found no imaginary mode at its own wavevectors."]}, "run_times": {"this_property": ["Drawing of randomly displaced supercells: 1 s on 4 vCPUs (Intel Xeon).", "r²SCAN+rVV10 single point, 82 runs: from 9 s (54 atoms, 4 k-points) to 90 s (90 atoms, 6 k-points) on 16 vCPUs (AMD EPYC), summing to 38 min.", "r²SCAN DFPT permittivity and Born charges with their ground state (18 atoms, 50 k-points, further k-points of its own for the field's response): 3.0 min on 16 vCPUs (AMD EPYC).", "phono3py and FourPhonon, phonon Boltzmann transport with three-phonon scattering and randomly sampled four-phonon processes, after a fit of force constants to given forces (18 atoms, 350 three-phonon q-points): 3.6 min on 16 vCPUs (AMD EPYC).", "Together these used 12 vCPU-hours."]}}